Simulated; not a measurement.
{"what": "The least recoil energy that knocks Br off a surface, as in sputtering and in the ion step of plasma atomic layer etching", "surface": "bare Mo(110), then modified (added Br: 9 in the cell, or 10.7 per nm²)", "kick": "It's given to the Br atom, along the outward normal.", "series": "Other records change the material, its ending, the modifier, its coverage, the kicked atoms or the angle.", "method": "Born–Oppenheimer molecular dynamics in plane-wave PAW DFT, with r²SCAN in VASP, a cutoff of 400 eV and no dipole correction. It has a shifted 2×2 mesh, Gaussian smearing of 0.2 eV, whose free energy it follows, and the PAW files Br and Mo.", "search": "The kicked atoms are given one common velocity, and the rest start still, at 0 K. Velocity Verlet moves them on VASP's forces, with no thermostat and a time step that keeps each move under about 0.1 Å. As bonds stretch, the electrons are solved again from spin-polarised starts, and a lower state is taken. A trial near the threshold then goes back to about where that state became the lower. The energy that it still gains is added to the outward motion of the kicked atoms and their ligands. A trial ends once the leading atom has turned back, or has come clear, with whatever it carries, by 2.5 Å more than the covalent radii's sum and at least 4 Å, or by 0.8 Å less once it's over the whole slab and pulled by under 0.2 eV/Å. One that does neither in 1.6 ps or 700 steps, or that nears the slab's next image, counts as not leaving. One that is clear counts as leaving if it has energy to spare. That is its kinetic energy along the normal, less the binding that remains and the numerical drift of the total energy, of which a hot molecule, or one with atoms that weren't kicked, is charged only its rise's share. The binding comes from the slab and the fragment calculated apart, each neutral and as it stands. Kicks are tried until one that takes it off and one that doesn't lie within 6%. That assumes that a stronger kick never does less, which can fail where the atom runs into others or can take them with it. Where that seemed likely, a weaker kick was tried too.", "limits": "This is one site and one direction, and counts only the first flight. What leaves is taken to be neutral, and the electrons stay in their lowest state that was found. Their total spin is free to change, which a real flight may be too quick for, and would then cost more. There are no vibrations, which would spread the threshold, and no spin–orbit coupling, which would lower it for a heavy open-shell atom. It isn't the ion energy at which sputtering begins, since an ion passes on only part of its energy, and that has to be turned outwards.", "check_against_measurements": "Three thresholds in r²SCAN were checked against electron-beam damage. A threshold's largest part is the energy to free an atom, which was checked by 24 elements' cohesive energies, without zero-point or spin–orbit terms. In r²SCAN those are a mean of 0.36 eV (6%) off, and the differences between elements 0.51 eV (25%), of which 94% have the right sign. The three thresholds meet the marks that were set beforehand, but those differences miss theirs, of 20%, so a comparison between elemental solids is rough. Its bonds to other elements weren't checked.", "slab": "Mo₆₀Br₉, over 84 Å². The slab was cut from the bulk crystal, with 5 atomic layers. The lowest 2 are held at the bulk's places. The modified layer is the lowest, in r²SCAN+rVV10 in our DFT code, of those that learned potentials proposed after 12,026 trial structures. A plasma leaves a layer that is less ordered, and often thicker. Its lattice is r²SCAN+rVV10's, from our DFT code. Its free atoms were relaxed in r²SCAN in VASP, to a largest force of 0.04 eV/Å.", "threshold_in_r²SCAN": {"eV": 2.4, "between_eV": [2.372, 2.502], "found": "where the spare energy vanishes, by interpolation", "the_Br_leaves_just_above_it_as": "Br", "ratio_to_the_frozen_removal_energy": 0.96}, "doubts": ["Some of these results are doubtful; see the notes after them."], "the_kicked_atoms": {"about": "In r²SCAN, before the kick. Bonds are judged by distance, up to 1.25 times the covalent radii's sum, but none is counted between a compound's cations, and only one for an H on a non-metal. Bader's charges scatter by about 0.1 e between like atoms.", "kicked_mass_Da": 79.9, "depth_of_the_Br_under_the_highest_atom_Å": 0.0, "bonds_to_the_rest_Å": {"Br–Mo": [2.67]}, "Bader_charges_e": {"the_kicked_Br": -0.53, "mean_of_the_atoms_that_hold_it": {"Mo": 0.26}}}, "frozen_removal_energy": {"about": "The energy to take the kicked atoms far away with every atom frozen, theirs and the slab's, as single points on the r²SCAN structure. The slab and the free atoms are each neutral, and each the lowest that a few starting spins led to. The other methods start from r²SCAN's electronic states, and only rVV10 has long-range dispersion. Nothing relaxes, so it's more than a desorption energy.", "eV": {"r²SCAN": 2.5, "r²SCAN+rVV10": 2.77, "PBEsol": 2.85, "RPBE": 1.91}, "the_methods": "agree that it costs energy", "spread_eV": 0.94, "spread_%_of_r²SCAN's": 37.7, "moments_in_r²SCAN_μB": {"free Br": 1, "the slab that is left": 0.0}}, "trials_in_r²SCAN": [{"kick_eV": 2.372, "outcome": "Br comes clear, but would fall back", "after_fs": 223, "steps_calculated": 45, "highest_rise_Å": 3.58, "kinetic_energy_along_the_normal_eV": 0.47, "binding_that_remains_eV": 0.54, "spare_eV": -0.03, "gained_by_changes_of_spin_state_eV": 0.01, "drift_of_the_total_energy_%_of_the_kick": -2.0}, {"kick_eV": 2.502, "outcome": "Br leaves", "after_fs": 201, "steps_calculated": 42, "highest_rise_Å": 3.47, "kinetic_energy_along_the_normal_eV": 0.61, "binding_that_remains_eV": 0.57, "spare_eV": 0.09, "gained_by_changes_of_spin_state_eV": 0.01, "drift_of_the_total_energy_%_of_the_kick": -1.7}, {"kick_eV": 3.793, "outcome": "Br leaves", "after_fs": 138, "steps_calculated": 40, "highest_rise_Å": 3.47, "kinetic_energy_along_the_normal_eV": 1.87, "binding_that_remains_eV": 0.56, "spare_eV": 1.35, "gained_by_changes_of_spin_state_eV": 0.02, "drift_of_the_total_energy_%_of_the_kick": -1.2}], "the_slowest_flight_that_left": {"about": "In r²SCAN, after the kick of 2.502 eV. The rise, the kinetic energy and the pull are along the normal, for the centre of mass of the kicked atoms with any ligands that hung on them, less any that have broken away. Their moment is that within the PAW spheres, which hold only part of it.", "columns": ["fs", "rise_Å", "kinetic_energy_eV", "the_cell's_potential_energy_eV", "pull_back_eV_per_Å", "moment_μB"], "rows": [[23.08, 0.55, 2.22, 0.26, 0.74, 0.0], [43.15, 1.0, 1.88, 0.56, 0.81, 0.0], [69.83, 1.54, 1.47, 0.85, 0.72, 0.0], [100.22, 2.07, 1.12, 1.11, 0.54, 0.0], [128.87, 2.51, 0.89, 1.37, 0.47, 0.0], [164.87, 3.02, 0.73, 1.64, 0.3, 0.31]], "hardest_pull_eV_per_Å": 0.81, "at_a_rise_of_Å": 1.0, "as_Br_comes_clear": {"angle_from_the_normal_deg": 0, "kinetic_energy_of_its_sideways_motion_eV": 0.0, "kinetic_energy_of_the_slab_eV": 0.08, "largest_move_of_an_atom_of_the_slab_Å": 0.46}}, "least_energy_of_a_particle_that_could_give_the_kick": {"about": "By the kinematics of one elastic head-on collision, from the r²SCAN threshold. They hold only for one direct hit from behind the atom, as by an electron that has crossed a thin foil, and aren't thresholds for a plasma's ions.", "an_ion_eV": {"He": 13.2, "Ne": 3.73, "Ar": 2.7, "Kr": 2.4, "Xe": 2.55}, "an_electron_keV": 81.1}, "tests_of_the_method": {"The frozen removal energy in r²SCAN on a shifted 4×4 mesh": {"eV": 2.5, "difference_eV": 0.0, "difference_%": 0.2}}, "structure": {"about": "In Å, with atoms counted from 0.", "cell": [[10.428, 0.0, 0.0], [-3.792, 8.044, 0.0], [0.0, 0.0, 25.6]], "symbols": ["Mo", "Mo", "Mo", "Mo", "Mo", "Mo", "Mo", "Mo", "Mo", "Mo", "Mo", "Mo", "Mo", "Mo", "Mo", "Mo", "Mo", "Mo", "Mo", "Mo", "Mo", "Mo", "Mo", "Mo", "Mo", "Mo", "Mo", "Mo", "Mo", "Mo", "Mo", "Mo", "Mo", "Mo", "Mo", "Mo", "Br", "Br", "Br", "Mo", "Mo", "Mo", "Mo", "Mo", "Mo", "Mo", "Mo", "Mo", "Mo", "Mo", "Mo", "Br", "Br", "Br", "Mo", "Mo", "Mo", "Mo", "Mo", "Mo", "Mo", "Mo", "Mo", "Mo", "Mo", "Mo", "Br", "Br", "Br"], "positions": [[-0.474, 4.692, 2.0], [0.0, 7.373, 2.0], [1.422, 0.67, 2.0], [1.896, 3.352, 2.0], [2.37, 6.033, 2.0], [4.266, 2.011, 2.0], [4.74, 4.692, 2.0], [5.214, 7.373, 2.0], [6.636, 0.67, 2.0], [7.11, 3.352, 2.0], [-2.844, 6.033, 2.0], [-0.948, 2.011, 2.0], [0.948, 5.362, 4.223], [5.214, 0.0, 4.223], [2.844, 1.341, 4.223], [3.318, 4.022, 4.223], [3.792, 6.703, 4.223], [5.688, 2.681, 4.223], [6.162, 5.362, 4.223], [0.0, 0.0, 4.223], [8.058, 1.341, 4.223], [-1.896, 4.022, 4.223], [-1.422, 6.703, 4.223], [0.474, 2.681, 4.223], [2.37, 6.033, 6.462], [6.636, 0.67, 6.422], [4.266, 2.011, 6.461], [4.74, 4.692, 6.441], [3.791, 6.705, 8.65], [8.058, 1.342, 8.697], [5.688, 2.679, 8.647], [6.162, 5.362, 8.697], [5.216, 7.376, 10.853], [-0.948, 2.01, 10.794], [7.107, 3.351, 10.861], [-2.845, 6.035, 10.893], [4.085, 6.079, 12.823], [-0.296, 0.629, 12.83], [6.635, 0.671, 13.562], [7.11, 3.352, 6.462], [11.376, -2.011, 6.422], [9.006, -0.67, 6.461], [9.479, 2.011, 6.441], [8.531, 4.023, 8.649], [12.797, -1.339, 8.697], [10.428, -0.002, 8.647], [10.901, 2.681, 8.697], [9.956, 4.695, 10.853], [3.792, -0.671, 10.794], [11.846, 0.67, 10.861], [1.895, 3.354, 10.893], [8.825, 3.398, 12.823], [4.444, -2.053, 12.83], [11.375, -2.01, 13.562], [8.058, 8.714, 6.462], [12.324, 3.351, 6.422], [9.954, 4.692, 6.461], [10.427, 7.374, 6.441], [9.478, 9.386, 8.65], [13.745, 4.023, 8.697], [11.376, 5.361, 8.647], [11.849, 8.043, 8.697], [10.904, 10.057, 10.853], [4.74, 4.691, 10.794], [12.794, 6.032, 10.861], [2.843, 8.716, 10.893], [9.773, 8.76, 12.823], [5.392, 3.31, 12.83], [12.323, 3.352, 13.562]], "held_atoms": [0, 1, 2, 3, 4, 5, 6, 7, 8, 9, 10, 11, 12, 13, 14, 15, 16, 17, 18, 19, 20, 21, 22, 23], "kicked_atoms": [38], "direction_of_the_kick": [0, 0, 1], "moves_of_over_0.2_Å_by_the_end_of_the_trial_at_2.502_eV": {"Br 36": [-0.18, 0.38, 0.17], "Br 38": [0.0, 0.0, 3.47], "Mo 63": [0.0, 0.0, 0.25], "Mo 65": [0.0, 0.0, -0.23], "Br 67": [0.18, -0.39, 0.16]}}, "notes_on_the_results": {"doubts": ["At 2.372 eV much binding remained where the trajectory stopped, 0.54 eV (23% of the kick). That usually means that the fragment still shares charge with the slab, which r²SCAN exaggerates. Any further loss to the slab is neglected.", "At 2.502 eV much binding remained where the trajectory stopped, 0.57 eV (23% of the kick). That usually means that the fragment still shares charge with the slab, which r²SCAN exaggerates. Any further loss to the slab is neglected."]}, "run_times": ["r²SCAN relaxation in VASP (69 atoms): 1,052 s on 32 vCPUs (AMD EPYC).", "single point in VASP (r²SCAN), 7 runs (68 to 69 atoms): 354 to 1,293 s each on 32 vCPUs (AMD EPYC, Intel Xeon).", "single points of a free atom or molecule in VASP, in several spin states (r²SCAN) (1 atoms): 54 s on 16 vCPUs (AMD EPYC).", "a leg of a r²SCAN trajectory in VASP, 6 runs (69 atoms): 2,939 to 4,652 s each on 32 vCPUs (AMD EPYC, Intel Xeon).", "single points in VASP (r²SCAN, r²SCAN+rVV10, PBEsol, RPBE), 2 runs (68 to 69 atoms): 494 to 573 s each on 32 vCPUs (AMD EPYC).", "single points of a free atom or molecule in VASP, in several spin states (r²SCAN, r²SCAN+rVV10, PBEsol, RPBE) (1 atoms): 83 s on 16 vCPUs (AMD EPYC).", "r²SCAN single point in VASP, with Bader's charges by critic2 (69 atoms): 451 s on 32 vCPUs (AMD EPYC)."]}